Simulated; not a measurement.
{"material": "amorphous Nb₂O₅", "defect": "interstitial Ag", "method": "These results are calculated by density functional theory, in the hybrid HSE06 unless a key names another functional. The film is modelled by 6 periodic cells, with no surface, which were chosen from 8 for a low energy and a wide gap. First the learned potential PET-MAD-S 1.6 quenched them from the melt at about 60 K/ps, with springs to keep hot anions from pairing. r²SCAN then aged each by keeping whichever of over 100 local disturbances lowered it, and r²SCAN+rVV10 relaxed it to zero stress. Plain r²SCAN then relaxed its atoms once more. Each site is a random hollow of a cell. The film only relaxes about the defect, and isn't melted or annealed with it, so an impurity that was there during growth may be bonded otherwise. The search can move the defect by a bond or more, and to another place at each charge. Our plane-wave PAW DFT code relaxed each charge at fixed volume and spin, first in r²SCAN (500 eV) from distorted starts and from the neighbouring charges' structures, and then in HSE06 (450 eV) from the best of those, at Γ. Spin–orbit coupling and zero-point motion are left out. Charged cells have Kumagai and Oba's correction, and vertical levels that of Gake et al., both in our own code, with the film's dielectric constants from perturbation theory in r²SCAN, at Γ in one to three of its cells.", "known_error": "In our tests, mostly on vacancies, H and main-group guests in oxides and nitrides, a site's thermodynamic level in HSE06 moved by 0.05 eV in VASP at the same structures (root mean square), by 0.2 in a cell four times as large, and by 0.2 with 60% more starts, which moved a mean of six sites by 0.1. Most hardly moved, and a few by 1 eV or more. Those starts moved HSE06's vertical levels by 0.4 eV, and formation energies in both HSE06 and r²SCAN by 0.2, apart from two sites in Si₃N₄. Where we compared them, HSE06's gaps of such cells lay from about 1.5 eV under measured ones (SiO₂ and AlN) to about 1 over (Nb₂O₅), so whether a level near an edge is in a real film's gap isn't settled.", "check_against_measurements": "In HSE06, eleven vertical levels in amorphous oxides were 0.9 eV from measured absorption, photoemission and detrapping energies (root mean square), which misses our bar of 0.6, though an absorption also has the attraction that these leave out. The error in a change was 1.2 eV, against 2.1 for predicting none. HSE06's thermodynamic levels in two silicate glasses failed against redox potentials in melts: under 80% of pairs were in order, and changes were worse than predicting none. A melt compensates each charge and these cells don't, and the errors follow the defect's charge, by about 1 eV for each unit.", "warnings": ["Some of these results are doubtful; see the notes after them."], "definitions": "A level is the Fermi level at which two relaxed charges are equal in energy, whatever barrier lies between them. A vertical level keeps the atoms of its first charge, and has no attraction between electron and hole. Each method's edges are its own highest filled and lowest empty levels of the same cell with nothing added. They can be tail states, and they and the film's own traps can lie on the miscoordinated atoms that a fast quench leaves. U is the level at which a charge gains an electron less that at which it loses one. It is given only at sites where every carrier is on or beside the defect, and the spin on the Ag changes in both steps with no bond between anions made or broken, so its mean needn't be the difference of the mean levels. A carrier counts as spread if under about half of it lies in a sphere of 15 atoms' volume. So small a cell can't hold a shallow, hydrogen-like state. A state with no unpaired electron is spin-restricted. Each method has its own state of each charge, which is the lowest that it found, except that one with a spread carrier has to be 0.7 eV lower to count, and one with a carrier trapped elsewhere 0.5 eV. Charges that weren't tried can be lower, as the film itself can trap further carriers. A bond is any contact within 0.45 Å of the covalent radii's sum that no third atom bridges at over 80°. Formation energies have the Fermi level at the method's own valence edge, and exchange atoms with fcc Ag. They leave out what the glass itself gained, where undoing the defect shows a gain. If the Ag held all the change, its formal valence would be the charge. An atom's spin or share is that in its Voronoi cell.", "charges_tried": ["+3", "+2", "+1", "0", "−1"], "site": "4 of 6", "place_angstrom": [4.53, 10.45, 7.74], "the_host_cells_atoms_by_number_of_bonds_in_r2scan": {"Nb": {"5": 10, "6": 20}, "O": {"2": 56, "3": 18, "4": 1}}, "structure_before_relaxing_made_from_the_r2scan_host": {"lattice_angstrom": [[11.146, -0.055, -0.08], [-0.055, 11.798, -0.099], [-0.082, -0.099, 11.873]], "positions_angstrom": {"Nb1": [10.47, 2.58, 9.52], "Nb2": [3.68, 3.13, -0.03], "Nb3": [6.65, 0.6, 6.44], "Nb4": [0.26, 9.41, 7.47], "Nb5": [9.34, 5.57, 2.59], "Nb6": [10.39, 7.79, 9.98], "Nb7": [5.37, 7.51, 9.48], "Nb8": [9.34, 8.76, 0.7], "Nb9": [3.93, 10.33, 2.14], "Nb10": [6.55, 10.57, 11.23], "Nb11": [3.1, 10.38, 9.17], "Nb12": [10.72, 11.57, 2.55], "Nb13": [5.12, 1.11, 9.78], "Nb14": [1.64, 2.27, 4.47], "Nb15": [2.14, 8.48, 4.59], "Nb16": [8.11, 5.39, 8.42], "Nb17": [1.86, 1.75, 8.07], "Nb18": [5.87, 4.78, 1.79], "Nb19": [5.63, 8.73, 5.91], "Nb20": [1.47, 5.82, 3.43], "Nb21": [4.78, 4.15, 8.22], "Nb22": [3.64, 6.84, 0.79], "Nb23": [1.7, 0.52, 11.79], "Nb24": [6.46, 5.13, 5.18], "Nb25": [0.69, 5.01, 11.75], "Nb26": [6.64, 7.96, 3.22], "Nb27": [9.17, 11.28, 8.78], "Nb28": [8.69, 2.43, 3.81], "Nb29": [9.97, 0.53, 5.99], "Nb30": [5.19, 1.92, 3.35], "O31": [2.79, 11.34, 1.15], "O32": [0.78, 3.27, 8.57], "O33": [10.88, 1.05, 7.68], "O34": [3.73, 1.15, 11.25], "O35": [7.71, 8.61, 1.93], "O36": [5.5, 10.5, 0.78], "O37": [5.22, 9.15, 3.36], "O38": [7.05, 2.05, 2.93], "O39": [9.3, 6.78, 8.54], "O40": [10.98, 8.51, 11.62], "O41": [3.54, 8.6, 1.35], "O42": [7.61, 10.67, 9.28], "O43": [3.34, 0.56, 8.66], "O44": [4.88, 2.85, 1.57], "O45": [8.71, 8.02, 10.79], "O46": [10.67, 11.26, 4.52], "O47": [3.74, 8.68, 8.97], "O48": [4.46, 7.05, 11.06], "O49": [5.46, 6.65, 2.04], "O50": [0.68, 8.82, 5.71], "O51": [0.25, 0.19, 0.81], "O52": [9.5, 3.63, 2.65], "O53": [5.95, 8.1, 7.56], "O54": [1.2, 4.05, 4.24], "O55": [2.27, 4.12, 11.06], "O56": [5.87, 1.33, 8.02], "O57": [7.53, 4.72, 1.22], "O58": [9.52, 0.96, 10.0], "O59": [4.6, 4.92, 0.31], "O60": [10.79, 3.33, 11.17], "O61": [5.64, 4.2, 3.63], "O62": [5.65, 6.83, 4.95], "O63": [2.4, 6.55, 4.9], "O64": [10.42, 2.09, 4.99], "O65": [6.57, 4.01, 8.55], "O66": [7.74, 6.12, 3.52], "O67": [3.76, 8.74, 5.72], "O68": [7.66, 5.62, 6.64], "O69": [9.22, 3.83, 8.86], "O70": [1.75, 1.43, 6.16], "O71": [8.4, 0.6, 7.42], "O72": [2.17, 2.29, 0.83], "O73": [9.35, 0.8, 2.59], "O74": [4.86, 10.95, 9.82], "O75": [3.19, 3.01, 7.8], "O76": [5.92, 10.69, 6.22], "O77": [4.64, 3.03, 10.05], "O78": [1.69, 10.52, 7.75], "O79": [6.51, 0.75, 10.94], "O80": [1.98, 6.66, 0.03], "O81": [2.07, 10.57, 10.63], "O82": [9.48, 6.91, 1.29], "O83": [2.92, 5.59, 2.27], "O84": [1.12, 1.07, 3.18], "O85": [2.67, 10.02, 3.59], "O86": [4.35, 5.82, 8.65], "O87": [4.84, 0.18, 3.02], "O88": [6.87, 6.36, 9.53], "O89": [1.31, 7.75, 3.05], "O90": [8.31, 10.37, 0.1], "O91": [0.3, 5.17, 1.65], "O92": [8.21, 0.77, 5.09], "O93": [1.15, 1.26, 10.05], "O94": [5.22, 4.37, 6.32], "O95": [7.29, 8.69, 4.86], "O96": [10.28, 9.82, 2.03], "O97": [6.2, 8.87, 10.42], "O98": [3.42, 2.43, 4.03], "O99": [10.58, 6.01, 3.82], "O100": [10.81, 5.98, 10.52], "O101": [10.35, 9.77, 9.21], "O102": [9.87, 10.46, 6.92], "O103": [5.71, 1.64, 5.25], "O104": [7.9, 3.68, 4.92], "O105": [0.57, 7.92, 8.5], "Ag106": [4.53, 10.45, 7.74]}}, "gap_in_hse06_ev": 4.3, "gap_in_r2scan_ev": 3.21, "levels": [{"charges": "+3/+2", "above_valence_edge_in_hse06_ev": 2.28, "below_conduction_edge_in_hse06_ev": 2.02, "above_valence_edge_in_r2scan_ev": 1.16, "notes_on_hse06": ["Here a carrier lies mainly on the film's atoms beyond the defect's first neighbours at charge +3, in a trap that the film has anyway or that the defect made."]}, {"charges": "+2/+1", "above_valence_edge_in_hse06_ev": 0.68, "below_conduction_edge_in_hse06_ev": 3.62, "above_valence_edge_in_r2scan_ev": 0.21}, {"charges": "+1/0", "above_valence_edge_in_hse06_ev": 3.89, "below_conduction_edge_in_hse06_ev": 0.41, "above_valence_edge_in_r2scan_ev": 3.05, "notes_on_hse06": ["Here a carrier lies mainly on the film's atoms beyond the defect's first neighbours at charge 0, in a trap that the film has anyway or that the defect made."]}, {"charges": "0/−1", "above_valence_edge_in_hse06_ev": 3.97, "below_conduction_edge_in_hse06_ev": 0.33, "notes_on_hse06": ["Here a carrier lies mainly on the film's atoms beyond the defect's first neighbours at charge 0 and −1, in a trap that the film has anyway or that the defect made."]}, {"charges": "+3/+1", "above_valence_edge_in_hse06_ev": 1.48, "below_conduction_edge_in_hse06_ev": 2.82, "above_valence_edge_in_r2scan_ev": 0.69, "notes_on_hse06": ["Here a carrier lies mainly on the film's atoms beyond the defect's first neighbours at charge +3, in a trap that the film has anyway or that the defect made."]}], "vertical_levels": [{"from_charge": "+2", "to_charge": "+1", "above_valence_edge_in_hse06_ev": 1.95, "below_conduction_edge_in_hse06_ev": 2.35}], "states_in_hse06": [{"charge": "+3", "unpaired_electrons": 0, "carriers": "some trapped elsewhere in the film", "lowest_of_the_charges_tried_at_fermi_levels": "below 1.48 eV", "formation_energy_in_r2scan_ev": -2.67, "correction_included_in_hse06_ev": 0.99, "bonds_of_the_added_Ag": "O at 2.32, O at 2.37 Å", "new_bonds_between_anions": ["O65–O88 at 1.45 Å"], "trapped_pairs": [{"what": "two holes, in a new bond", "mainly_on": [{"atom": "O65", "from_the_added_atom_angstrom": 7.1, "bonds": "O at 1.45, Nb at 2.07, Nb at 2.20 Å"}, {"atom": "O88", "from_the_added_atom_angstrom": 7.6, "bonds": "O at 1.45, Nb at 2.01, Nb at 2.22 Å"}]}], "unpaired_electrons_tried_in_either_method": [0, 2], "starts": {"HSE06": 2, "r²SCAN": 20}, "largest_force_ev_per_angstrom": 0.024, "relaxed_positions_of_atoms_that_moved_over_0.15_angstrom": {"Nb7": [5.09, 7.59, 9.44], "Nb16": [8.29, 5.44, 8.33], "Nb17": [1.7, 1.79, 8.09], "Nb21": [4.56, 4.18, 8.27], "O33": [11.02, 0.96, 7.58], "O36": [5.39, 10.46, 0.62], "O65": [6.52, 4.72, 9.13], "O68": [7.81, 5.61, 6.6], "O70": [1.89, 1.49, 6.14], "O74": [4.85, 10.97, 9.64], "O75": [3.07, 3.2, 7.82], "O81": [2.04, 10.69, 10.55], "O86": [4.13, 5.85, 8.6], "O88": [6.75, 6.12, 9.43], "O90": [8.17, 10.3, 0.13], "O94": [5.45, 4.29, 6.57], "O97": [6.14, 8.81, 10.28], "O103": [5.63, 1.48, 5.23], "Ag106": [3.16, 11.45, 5.37]}}, {"charge": "+2", "unpaired_electrons": 1, "carriers": "on or beside the defect", "formation_energy_in_r2scan_ev": -1.51, "correction_included_in_hse06_ev": 0.59, "bonds_of_the_added_Ag": "O at 2.17, O at 2.21, O at 2.32 Å", "atoms_with_most_spin": [{"atom": "O85", "spin": 0.48, "from_the_added_atom_angstrom": 2.2, "bonds": "Nb at 2.02, Ag at 2.17, Nb at 2.24 Å"}, {"atom": "Ag106", "spin": 0.27}, {"atom": "O67", "spin": 0.21, "from_the_added_atom_angstrom": 2.2, "bonds": "Nb at 1.98, Nb at 2.08, Ag at 2.21 Å"}], "unpaired_electrons_tried_in_either_method": [1], "starts": {"HSE06": 1, "r²SCAN": 15}, "largest_force_ev_per_angstrom": 0.049, "relaxed_positions_of_atoms_that_moved_over_0.15_angstrom": {"Nb1": [10.41, 2.67, 9.68], "Nb9": [4.11, 10.36, 1.98], "O32": [0.58, 3.21, 8.54], "O33": [11.12, 0.82, 7.47], "O39": [9.22, 6.68, 8.65], "O67": [3.7, 9.03, 5.69], "O69": [9.08, 3.82, 9.05], "O70": [2.03, 1.33, 6.07], "O75": [3.04, 3.05, 7.83], "O78": [1.74, 10.31, 7.72], "O105": [0.42, 7.81, 8.43], "Ag106": [3.12, 11.16, 5.51]}}, {"charge": "+1", "unpaired_electrons": 0, "carriers": "on or beside the defect", "lowest_of_the_charges_tried_at_fermi_levels": "above 1.48 eV and below 3.89 eV", "formation_energy_in_r2scan_ev": -1.29, "correction_included_in_hse06_ev": 0.28, "bonds_of_the_added_Ag": "O at 2.33, O at 2.36 Å", "unpaired_electrons_tried_in_either_method": [0, 2], "starts": {"HSE06": 1, "r²SCAN": 15}, "largest_force_ev_per_angstrom": 0.034, "relaxed_positions_of_atoms_that_moved_over_0.15_angstrom": {"Nb1": [10.43, 2.65, 9.65], "O32": [0.61, 3.24, 8.53], "O33": [11.03, 0.85, 7.52], "O69": [9.12, 3.82, 9.01], "O70": [1.91, 1.46, 6.12], "O78": [1.76, 10.36, 7.71], "O105": [0.44, 7.84, 8.4], "Ag106": [3.24, 11.45, 5.44]}}, {"charge": "0", "unpaired_electrons": 1, "carriers": "some trapped elsewhere in the film", "lowest_of_the_charges_tried_at_fermi_levels": "above 3.89 eV and below 3.97 eV", "formation_energy_in_r2scan_ev": 1.76, "bonds_of_the_added_Ag": "O at 2.33, O at 2.35 Å", "atoms_with_most_spin": [{"atom": "Nb30", "spin": 0.53, "from_the_added_atom_angstrom": 3.5, "bonds": "O at 1.81, O at 1.98, O at 2.00, O at 2.01, O at 2.08, O at 2.35 Å"}, {"atom": "Nb14", "spin": 0.12, "from_the_added_atom_angstrom": 3.3, "bonds": "O at 1.82, O at 1.83, O at 1.85, O at 1.95, O at 2.33 Å"}, {"atom": "Nb3", "spin": 0.11, "from_the_added_atom_angstrom": 3.6, "bonds": "O at 1.81, O at 1.84, O at 1.92, O at 2.02, O at 2.08 Å"}], "unpaired_electrons_tried_in_either_method": [1], "starts": {"HSE06": 2, "r²SCAN": 13}, "largest_force_ev_per_angstrom": 0.049, "relaxed_positions_of_atoms_that_moved_over_0.15_angstrom": {"Ag106": [3.26, 11.49, 5.35]}}, {"charge": "−1", "unpaired_electrons": 2, "carriers": "some trapped elsewhere in the film", "lowest_of_the_charges_tried_at_fermi_levels": "above 3.97 eV", "correction_included_in_hse06_ev": -0.22, "bonds_of_the_added_Ag": "O at 2.29, O at 2.35 Å", "atoms_with_most_spin": [{"atom": "Nb30", "spin": 0.58, "from_the_added_atom_angstrom": 3.5, "bonds": "O at 1.79, O at 1.98, O at 2.01, O at 2.02, O at 2.08, O at 2.34 Å"}, {"atom": "Nb9", "spin": 0.49, "from_the_added_atom_angstrom": 3.6, "bonds": "O at 1.83, O at 1.98, O at 2.00, O at 2.03, O at 2.11, O at 2.13 Å"}, {"atom": "Nb14", "spin": 0.13, "from_the_added_atom_angstrom": 3.3, "bonds": "O at 1.82, O at 1.84, O at 1.85, O at 1.95, O at 2.31 Å"}, {"atom": "Nb10", "spin": 0.12, "from_the_added_atom_angstrom": 6.8, "bonds": "O at 1.83, O at 1.84, O at 1.91, O at 2.02, O at 2.20, O at 2.24 Å"}], "other_minima": [{"uncorrected_energy_over_this_in_hse06_ev": 0.38, "unpaired_electrons": 0, "carriers": "some spread over the cell"}, {"uncorrected_energy_over_this_in_hse06_ev": 0.38, "unpaired_electrons": 0}], "unpaired_electrons_tried_in_either_method": [0, 2], "starts": {"HSE06": 4, "r²SCAN": 16}, "largest_force_ev_per_angstrom": 0.032, "relaxed_positions_of_atoms_that_moved_over_0.15_angstrom": {"Ag106": [3.22, 11.51, 5.31]}}], "notes_on_the_results": {"warnings": ["A later check found that this learned potential's quench tends to leave Nb₂O₅ too open. We haven't tested how that affects the defects."]}}